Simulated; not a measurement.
{"formula": "Ba3Nb4O12", "space_group": "Im-3m", "property": "plasma frequency and Fermi velocity", "method": {"name": "r²SCAN", "program": "The DFT code and BoltzTraP2 26.3.1", "known_error": "In our tests on 28 metals, its plasma frequencies missed the measured ones by 13% in the median and were mostly too high, most of all in the magnets Fe and FeSn, at 1.7 and 2.6 times the measured."}, "notes": ["BoltzTraP2 interpolated the bands from 84 irreducible k-points. The sums over the Fermi surface are at 300 K, without spin–orbit coupling. The plasma frequency is Drude's, unscreened. All electrons are taken to have one mean free path λ, which isn't calculated. Correlations that make electrons heavier are left out."], "structure": {"cell": {"a": 8.104}, "sites": [["Ba", "6b", 0, 0.5, 0.5], ["Nb", "8c", 0.25, 0.25, 0.25], ["O", "24h", 0, 0.2541, 0.2541]], "relaxed_in": "r²SCAN", "starting_structure": "a calculated one from the Alexandria database"}, "values": {"plasma_frequency_eV": 3.57, "rms_fermi_velocity_1e5_m_per_s": 5.84, "resistivity_times_mean_free_path_1e-16_ohm_m2": 22.7}, "ground_state": {"method": "r²SCAN", "program": "dft", "energy_above_hull_meV_per_atom": 11, "magnetic_order": "none"}, "run_times": {"this_property": ["r²SCAN single point with band energies (19 atoms, 6×6×6 k-mesh, bands at 20 k-points): 14 s on 4 vCPUs (AMD EPYC).", "r²SCAN single point with band energies, 4 runs (19 atoms, 6×6×6 k-mesh): from 7 s (bands at 47 k-points) to 25 s (bands at 320 k-points) on 16 vCPUs (AMD EPYC), summing to 58 s.", "BoltzTraP2, band interpolation and Boltzmann transport, 3 runs (19 atoms, 3 bands): from 3 s (20 irreducible k-points) to 3 s (84 irreducible k-points) on 4 vCPUs (AMD EPYC), summing to 9 s.", "Together these used 17 vCPU-minutes."]}}